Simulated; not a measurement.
{"formula": "Bi2S3", "space_group": "Pnma", "property": "lattice thermal conductivity", "of": {"temperature_K": 600}, "method": {"name": "the phonons' Boltzmann equation with three-phonon, four-phonon and isotope scattering, and wave-like tunnelling between branches, on forces from r²SCAN+rVV10", "program": "Our DFT code, phono3py 4.13 and FourPhonon 1.3, with our own scripts for the force constants", "known_error": "In our tests near 300 K, some in PBEsol, crystals that were too anharmonic for this method or had imaginary modes came out at 0.3 to 4 times the measured value."}, "notes": ["Wavevectors q are in the reciprocal axes of the conventional cell.", "The vibrations are calculated without spin–orbit coupling, which can shift them with such heavy atoms.", "The remaining notes are on the crystal's structure and ground state.", "Without spin–orbit coupling, the gap in r²SCAN+rVV10 of a compound of Pb, Bi or Po can be far wider than the real one, as it is in PbTe and Bi₂Te₃.", "With spin–orbit coupling a gap in r²SCAN+rVV10 is usually too narrow, so it needn't be nearer the real one than the gap without."], "caution": "Some of these results are doubtful; see the notes after them.", "structure": {"cell": {"a": 11.361, "b": 3.987, "c": 11.076}, "sites": [["Bi", "4c", 0.0132, 0.25, 0.1742], ["Bi", "4c", 0.3393, 0.25, 0.9672], ["S", "4c", 0.0491, 0.25, 0.6286], ["S", "4c", 0.2141, 0.25, 0.3067], ["S", "4c", 0.3784, 0.25, 0.5573]], "relaxed_in": "r²SCAN+rVV10", "starting_structure": "a measured one from the Crystallography Open Database"}, "values": {"conductivity_W_per_m_K": null}, "measured": ["The measured thermal conductivity of the lattice is about 1.3 W/(m K), along b, on a highly oriented ingot (quoted by Carnevali et al., Journal of the American Chemical Society, 2023). In this crystal's measurements the axes have been renamed where needed, so that a, b and c should be those of about 11.35, 3.99 and 11.19 Å. The papers and the calculated cell may name them otherwise.", "Defects scatter too, so a real sample's value tends to lie below a perfect crystal's."], "ground_state": {"method": "r²SCAN+rVV10", "program": "our DFT code", "energy_above_hull_meV_per_atom": 0, "magnetic_order": "none"}, "notes_on_the_results": {"notes": ["The conductivity isn't settled, since at 600 K the calculated widths of its phonons are on average 9.3% of their frequencies, and we trust this perturbation theory only up to 8%. The fitted force constants give no imaginary phonon.", "Much of the heat would pass by tunnelling between modes, which this method overestimates in a crystal of weakly bound layers, chains or molecules. The solution itself came to 0.80 W/(m K), as a mean over directions. That and the figures below may be far off, and count as no values. In our tests, crystals that were too anharmonic mostly came out at 0.4 to 0.9 times their measured conductivities, but CuI at 4 times. The force constants were fitted to the forces in 70 randomly displaced supercells, with Born charges found by perturbation theory in our DFT code with r²SCAN.", "By direction, the solution came to 0.39 W/(m K) along a, 1.24 along b and 0.79 along c. The lowest isn't settled, since much of it is tunnelling between modes, which this method overestimates across weakly bound layers or chains.", "The heat capacity is 1.63 MJ/(m³ K). In displacements as large as classical thermal motion's, the cubic forces are 26% of the harmonic ones. The strongest bonds set that figure, which says little of a loosely held atom. Over all the modes, most of which carry little heat, the phonons' widths are on average 9.3% of their frequencies. Four-phonon collisions make 17% of the scattering of those that carry the heat.", "Half of the heat is carried by phonons below 31 cm⁻¹, and nine tenths below 98, in a spectrum that reaches 302. Half is carried by free paths of over 6.9 nm, in modes that hold 1.2% of the heat capacity. Half is carried by phonons that are faster than 1.5 km/s, and half by those that live longer than 4.7 ps. These medians follow whichever modes still carry the heat, so more scattering can raise them.", "By frequency, in steps of 20 cm⁻¹ from zero, the shares of the heat are 25, 35, 15, 11, 4, 1, 2, 2 and 2%, with 4% above 180. By branch, counted from the lowest at each wavevector, the first 6 carry 18, 17, 15, 8, 3 and 2%, and the other 54 together 37%.", "These are the 8 modes with the largest shares of the heat on this mesh of 325 wavevectors, each with its number of equivalent wavevectors, its frequency, speed and lifetime, and their joint share: branch 3 at q = (0, 1/13, 0), ×2, 23 cm⁻¹, 3.5 km/s, 17 ps, 4.2%; branch 3 at q = (1/5, 1/13, 0), ×4, 25 cm⁻¹, 3.1 km/s, 8.5 ps, 2.6%; branch 1 at q = (0, 0, 1/5), ×2, 11 cm⁻¹, 1.9 km/s, 36 ps, 2.3%; branch 2 at q = (1/5, 0, 0), ×2, 11 cm⁻¹, 1.7 km/s, 43 ps, 2.2%; branch 3 at q = (0, 0, 1/5), ×2, 19 cm⁻¹, 3.1 km/s, 12 ps, 2.1%; branch 4 at q = (0, 1/13, 1/5), ×4, 32 cm⁻¹, 3.3 km/s, 5.8 ps, 2.0%; branch 2 at q = (1/5, 1/13, 1/5), ×8, 18 cm⁻¹, 1.6 km/s, 13 ps, 1.9%; branch 4 at q = (1/5, 0, 1/5), ×4, 24 cm⁻¹, 2.5 km/s, 8.9 ps, 1.7%. The modes nearest Γ also stand for the longer waves that the mesh misses, so their shares, and those of the lowest frequencies, depend on the mesh. The four-phonon rates are sampled at random, so the lifetime and share of a mode that is scattered mostly that way can be far off.", "It would be 14% higher without four-phonon scattering, the same with one isotope of each element, and 1% lower by relaxation times, which treat every collision as resisting the flow. Tunnelling between modes gives 37% of it, or 0.30 W/(m K), which is left out of the shares of the heat above. Tunnelling isn't calculated again for any figure in grains, with one isotope or without four-phonon scattering. Our own correction for the longest sound waves, which phono3py's mesh samples poorly, gives 9% of the conductivity. In grains of 100 nm, whose walls scatter every phonon, it is 0.73 W/(m K), or 91% as much.", "At 600 K its phonons are strongly damped. Heat then also shifts their frequencies, which is left out, and can change the value by a third or more.", "A separate calculation of its harmonic spectrum, by frozen waves, found no imaginary mode at its own wavevectors.", "The remaining notes are on the crystal's structure and ground state.", "Only estimates put some other structures of this formula higher, so one may still be lower. They rest partly on a stored DFT result in ABINIT's r²SCAN, shifted by a fit to the scale of our DFT code's r²SCAN+rVV10, and partly on a structure that a learned potential relaxed, and DFT didn't."]}, "run_times": {"this_property": ["Drawing of randomly displaced supercells: 2 s on 4 vCPUs (Intel Xeon).", "Our DFT code, r²SCAN+rVV10 single point, 74 runs: from 37 s (60 atoms, 2×2×2 k-mesh) to 3.4 min (100 atoms, 2×2×2 k-mesh) on 16 vCPUs (AMD EPYC), summing to 92 min.", "Our DFT code, r²SCAN DFPT permittivity and Born charges with their ground state (20 atoms, 32 k-points, 160-point k-mesh for the field's response in a reduced basis): 20 min on 16 vCPUs (Intel Xeon).", "phono3py and FourPhonon, phonon Boltzmann transport with three-phonon scattering and randomly sampled four-phonon processes, after a fit of force constants to given forces (20 atoms, 325 three-phonon q-points): 4.4 min on 16 vCPUs (AMD EPYC).", "Together these used 31 vCPU-hours."]}}